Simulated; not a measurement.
{"formula": "CmBr3", "space_group": "Cmcm", "property": "relaxed structure and formation energy", "method": {"name": "r²SCAN+rVV10", "program": "dft", "known_error": "On compounds of Pa to Cm in our tests, with or without rVV10, it missed over 50 measured formation enthalpies by 0.07 to 0.08 eV per atom and 147 volumes by 2.2% on average."}, "notes": ["DFT took every step of the relaxation. No distortion of lower symmetry was looked for, except any that an order of spins or orbitals brings, so the crystal may be unstable against one.", "The values with spin–orbit coupling rest on a further run, with no atom moved and the spins started along c. All the others leave it out. With Pa to Cm we haven't tested the coupling's effect on the formation energy against measurement, and it can differ much between functionals and between programs.", "The hull is built from a list of measured and predicted phases of these elements, in the same method. Most of those were relaxed by a learned potential and then loosely by DFT, which in a few left the potential's cell as it was.", "In our tests the cohesive energies of Th to Cm missed by up to 1 eV per atom.", "The density takes Cm's mass number as 247.", "A label such as Br1 counts that element's sites, in the structure's order.", "Nearly all the compounds of Cm from which the hull is built are copies of like elements' compounds, so a missing competing phase is likelier than usual.", "Curium has no stable isotope, so this crystal is radioactive.", "Its gap is called direct or indirect in the zone of the magnetic cell, which is twice as large as the crystal's primitive cell and folds its bands.", "The gap of a halide in r²SCAN+rVV10 is typically 25 to 35% too narrow, by our tests.", "With spin–orbit coupling a gap in r²SCAN+rVV10 is usually too narrow, so it needn't be nearer the real one than the gap without.", "r²SCAN+rVV10 can choose the wrong magnetic order, or give one to a crystal that really has none."], "structure": {"cell": {"a": 4.046, "b": 12.669, "c": 9.12}, "sites": [["Cm", "4c", 0, 0.2431, 0.25], ["Br", "4c", 0, 0.5816, 0.25], ["Br", "8f", 0, 0.1452, 0.5653]], "relaxed_in": "r²SCAN+rVV10", "before_relaxation": {"source": "a guess, made by putting other elements into another crystal's structure, with its cell estimated from like compounds, by learned potentials and a fit to DFT's volumes", "space_group": "Cmcm", "cell": {"a": 4.222, "b": 13.06, "c": 9.107}, "sites": [["Cm", "4c", 0, 0.2439, 0.25], ["Br", "4c", 0, 0.5976, 0.25], ["Br", "8f", 0, 0.1551, 0.5664]]}}, "values": {"formation_energy_eV_per_atom": -2.057, "energy_above_hull_meV_per_atom": 0, "cohesive_energy_eV_per_atom": 4.2, "band_gap_eV": 2.85, "gap_is_direct": false, "least_direct_gap_eV": 2.98, "density_g_per_cm3": 6.92, "volume_Å3_per_atom": 29.22, "magnetic_order": "antiferromagnetic", "kind_of_order_is_decided_in_this_method": true, "net_moment_μB_per_formula_unit": 0.0, "formation_energy_with_spin_orbit_eV_per_atom": -2.032, "band_gap_with_spin_orbit_eV": 2.58, "dimensions_of_bonding": 2, "is_polar": false, "nearest_neighbours_Å": {"Cm–Br": 2.88}, "neighbours": {"Cm": "8 Br (2 at 2.88, 4 at 2.99 and 2 at 3.13 Å)", "Br1": "2 Cm at 2.88 Å (89° apart)", "Br2": "3 Cm (2 at 2.99 and 1 at 3.13 Å)"}, "lowest_mixture_of_other_formulas": [{"formula": "Cm2Br5", "space_group": "P2_1/m", "share_of_atoms": 0.583, "formation_energy_eV_per_atom": -1.964, "structure_is_by_analogy": true}, {"formula": "CmBr4", "space_group": "P-1", "share_of_atoms": 0.417, "formation_energy_eV_per_atom": -1.619, "structure_is_by_analogy": true}], "energy_above_that_mixture_meV_per_atom": -237}, "notes_on_the_results": {"notes": ["Through its 8 Br, Cm shares faces with 2 Cm, and edges with 4 Cm.", "The strongest bonds, judged by their lengths, form layers, and the shortest contact between those is Br–Br at 3.87 Å.", "The formation energy is relative to antiferromagnetic distorted double hcp Cm and solid Br₂.", "Another structure of this formula, one built by analogy with a form of CeBr₃, in space group P6_3/m, lies 11 meV per atom above the crystal.", "The relaxed crystal is itself among the listed phases, one built by analogy with a form of NdBr₃."]}, "run_times": {"relaxation_and_ground_state": ["r²SCAN+rVV10 single point, 8 runs (spin-polarised): from 13 s (8 atoms, 40 k-points, light settings) to 56 s (8 atoms, 48 k-points) on 4 vCPUs, summing to 3.4 min.", "r²SCAN+rVV10 single point (16 atoms, 24 k-points, spin-polarised, light settings): 18 s on 16 vCPUs (Intel Xeon).", "r²SCAN+rVV10 relaxation, 5 runs (spin-polarised): from 19 s (8 atoms, 192 k-points, 2 steps) to 58 s (16 atoms, 96 k-points, 2 steps) on 16 vCPUs, summing to 3.3 min.", "r²SCAN+rVV10 single point with band energies, 4 runs (16 atoms, spin-polarised): from 14 s (16 k-points, bands at 13 k-points) to 33 s (96 k-points, bands at 70 k-points) on 16 vCPUs (AMD EPYC), summing to 95 s.", "r²SCAN+rVV10+SOC single point with band energies, 2 runs (16 atoms, 16 k-points): 1.9 min (bands at 13 k-points) and 9.8 min (with a search for the band edges over many further k-points) on 16 vCPUs (AMD EPYC).", "Together these used 4.7 vCPU-hours."]}}